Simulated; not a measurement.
{"formula": "Ni3Sn4", "space_group": "C2/m", "property": "relaxed structure and ground state", "method": {"name": "r²SCAN+rVV10", "program": "dft", "spin_orbit_shift_from": {"band gap": "r²SCAN+rVV10+SOC", "formation energy": "r²SCAN+rVV10+SOC"}, "in_general": "The crystal is relaxed with density functional theory in a plane-wave PAW code, using r²SCAN+rVV10, with spin. That is r²SCAN, a meta-GGA functional, with the nonlocal rVV10 term for dispersion forces. DFT starts from a learned potential's guess (PET-MAD or PET-OMat) where that lies near the starting structure, and from the starting structure too where the guess goes far. A few collinear magnetic orders are tried wherever a moment survives, and the relaxation keeps the starting symmetry unless such an order lowers it. All this is at 0 K, for perfectly ordered crystals, without zero-point energy, spin–orbit coupling or a Hubbard U."}, "structure": {"cell": {"a": 12.13, "b": 4.041, "c": 5.182, "beta": 105.19}, "sites": [["Ni", "2a", 0, 0, 0], ["Ni", "4i", 0.2154, 0, 0.3361], ["Sn", "4i", 0.172, 0, 0.8122], ["Sn", "4i", 0.4275, 0, 0.6863]], "relaxed_in": "r²SCAN+rVV10", "starting_structure": "a measured one from the Crystallography Open Database", "before_relaxation": {"space_group": "C2/m", "cell": {"a": 12.214, "b": 4.06, "c": 5.219, "beta": 105}, "sites": [["Ni", "2a", 0, 0, 0], ["Ni", "4i", 0.2147, 0, 0.3369], ["Sn", "4i", 0.1718, 0, 0.8123], ["Sn", "4i", 0.4286, 0, 0.6864]]}}, "values": {"volume_Å3_per_atom": 17.51, "density_g_per_cm3": 8.82, "formation_energy_eV_per_atom": -0.214, "cohesive_energy_eV_per_atom": 4.3, "band_gap_eV": 0.0, "formation_energy_with_spin_orbit_eV_per_atom": -0.211, "band_gap_with_spin_orbit_eV": 0.0, "magnetic_order": "none"}, "measured": ["Measured at an unlisted temperature: a = 12.214 Å, b = 4.060 Å, c = 5.219 Å and β = 105.00° (Jeitschko and Jaberg, Acta Crystallographica B 38, 598, 1982; COD 2106093). The relaxed volume is 1.9% smaller. In the measured cell, the relaxed fractional coordinates put every atom within 0.02 Å of its measured place."], "notes_on_the_results": {"notes": ["Relaxed Ni₃Sn₄: space group C2/m, 7 atoms in the primitive cell, 17.51 Å³ per atom, 8.82 g/cm³", "Neighbours: Ni1 has 6 Sn (2 at 2.52 and 4 at 2.60 Å) and 2 Ni at 2.73 Å. Ni2 has 7 Sn at 2.63 to 2.73 Å and 3 Ni (2 at 2.63 and 1 at 2.73 Å). Sn1 has 5 Ni at 2.52 to 2.66 Å and 5 Sn (2 at 3.09, 2 at 3.25 and 1 at 3.33 Å). Sn2 has 5 Ni (2 at 2.60, 2 at 2.65 and 1 at 2.73 Å) and 5 Sn at 2.93 to 3.33 Å.", "Formation energy: −0.214 eV per atom, from ferromagnetic fcc Ni (space group Fm-3m) and grey Sn (space group Fd-3m).", "Magnetism: no moments. No lower state came from starting with parallel spins.", "Band gap (r²SCAN+rVV10): none, so it is a metal. The density of states at the Fermi level, averaged over about 0.1 eV, is 0.39 per eV per atom.", "In r²SCAN+rVV10 it is a metal with spin–orbit coupling and without it. The coupling hardly changes the density of states at the Fermi level.", "In r²SCAN+rVV10 the coupling raises the formation energy by 0.003 eV per atom, to −0.211."]}, "run_times": {"this_calculation": ["r²SCAN+rVV10 single point, 2 runs (7 atoms): 8 s (280 k-points, light settings) and 12 s (80 k-points, spin-polarised) on 4 vCPUs (Intel Xeon).", "r²SCAN+rVV10 single point, 3 runs (7 atoms): from 6 s to 9 s (both of those: 280 k-points, spin-polarised, light settings) on 16 vCPUs (AMD EPYC), summing to 21 s.", "r²SCAN+rVV10 relaxation (7 atoms, 315 k-points, 6 steps): 7 s on 16 vCPUs (Intel Xeon).", "r²SCAN+rVV10 single point with band energies (7 atoms, 392 k-points, bands at 540 k-points): 40 s on 16 vCPUs (Intel Xeon).", "r²SCAN+rVV10 single point with density of states (7 atoms, 243 k-points, 1,944-point k-mesh for the density of states): 11 s on 16 vCPUs (Intel Xeon).", "r²SCAN+rVV10+SOC single point with density of states (7 atoms, 243 k-points, 1,944-point k-mesh for the density of states): 78 s on 16 vCPUs (Intel Xeon).", "Together these used 43 vCPU-minutes."]}}